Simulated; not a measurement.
{"film": "amorphous In–Ga oxide (In:Ga = 1:1)", "defect": "an added O₂ molecule", "series": "O₂ molecules in amorphous In–Ga oxide (In:Ga = 1:1), from site to site", "method": "Plane-wave PAW DFT in our DFT code, at the one k-point (¼, ¼, ¼) and at the film's own fixed lattice. r²SCAN found the structures, with the middle of a smooth cutoff at 330 eV in the searches and then at 540 eV. HSE06, DD-PBE0 and HISS are single points at those structures, at 510 eV. DD-PBE0 has 1/ε∞ = 0.275 of exact exchange, by the film's calculated ε∞, and HISS is a double range-separated hybrid. An even number of electrons was relaxed without spin, and then tested for a lower magnetic state in r²SCAN, but not in the hybrids. \"HSE06, relaxed\" is no single point, but has each structure converged again in HSE06. At each charge DFT relaxed starting structures about the site. Where a first round of those gave a form of the wanted sort, with an even number of electrons, a learned potential proposed more. The lowest form of that sort was taken, which needn't be the lowest in the cell. Where hops were searched, it then settled, step by step, into any lower minimum that it reaches with its charge kept, either over less than 0.2 eV or, if that minimum is no hop away, by a way no higher than its lowest hop. The film wasn't annealed about it. The two added O stay bonded: as a molecule at 0, a superoxide at −1 and a peroxide at −2. Unlike other even forms, the molecule was relaxed with spin, as a triplet, and has to keep at least 1.4 of its spin of 2 on its own atoms. Two separate added O may lie lower, and so may the charge −4, as two oxide ions. The first starts lay within about 3.5 Å of the chosen O, and were followed wherever they relaxed to. No dispersion correction was added, which would lower a molecule's energy in the film. Its turning and rattling are treated as harmonic vibrations, which is crude in a wide void. A formation energy has the Fermi level at the same method's conduction edge, counts O from ½O₂ at rest, and has Kumagai and Oba's correction for a charge's images. A level (q/q′) is the Fermi level at which those charges' lowest forms tie. Unless they say otherwise, levels are counted from the same method's conduction edge in the perfect cell, with its atoms at rest, so a positive one is in the band. The valence edge is that cell's highest filled level, and a level under it means that the holes would rather be in the band. Two charges' forms may lie at different places, and what is calculated from both then includes the energy of that move. The edges are from a 2×2×2 mesh through Γ. Electrons that spread over more than a quarter of the atoms are the band's, and give no value. Atoms' charges and spins, lengths and harmonic wavenumbers are r²SCAN's, the last with all but the defect's own atoms held. A free energy adds the ideal gases, those atoms' modes and an O₂'s spin states, less the chosen O's three modes for each O of the film that those atoms include or replace, and no other change in the film's vibrations or edges. To see whether the glass itself had relaxed, each of r²SCAN's forms was undone and relaxed, which can miss a gain. A form one hop away wasn't, and may include one. It's the end of a hop that was recorded, and others may end lower. In, Ga and Zn count as bonded to O, F or N within 2.65, 2.35 and 2.5 Å, and to Cl within 0.35 more. Two anions are bonded within 2.1 Å, or 2.3 with Cl. A metal's count of O leaves out an added O₂. Its bond to O is broken or made if it passes that length by 0.15 Å on both sides. Coordinates are in Å from the middle of the defect's anions, or from the O that has most of a lone hole, as are a form's distances to the chosen site and to other forms. The film's change leaves out any atom that is added or taken out, with its bonds.", "film's_making": "The film is modelled by 8 cubic, periodic and stoichiometric cells of 180 atoms, with no surface and no hydrogen of their own. A learned potential cooled each from a melt, at 10 K/ps from 1,900 to 700 K, at no pressure. r²SCAN relaxed the cells to zero pressure, though a cube keeps a shear stress of about 1 GPa, and aged them: it put a vacancy (neutral, and +2) or a proton at each O, or a hydride beside each metal atom, relaxed, undid that and relaxed again, and kept any form that was over 0.04 eV lower with no O–O or metal–metal bond. A wider search can still find lower ones. A sputtered or ALD film isn't made so, and its structure may differ.", "known_errors": "At 30 sites of ten such defects in three compositions, r²SCAN's search was repeated with up to twice the starts and other random shakes. Of their 55 forms, 51 kept their energy within 0.05 eV. The other four differed by 0.3 to 0.5 eV (20 to 35% of r²SCAN's mean gap), two each way, so a search can miss a lower form. In cells four times as large, relaxed again in r²SCAN at the lower cutoff and with no new search, 55 formation energies moved by 0.13 eV, and 39 levels by 0.12 (root mean squares; both about 9% of that gap). Those of charged added O, of two holes and of two trapped electrons moved by up to 0.5. At the same structures, 16 r²SCAN levels differed in VASP by 0.04 eV, and 47 formation energies by 0.08 (root mean squares; 3 and 6% of that gap). From each method's conduction edge, 27 two-electron levels of added O, and of N, F or Cl in an O's place, lay on average 0.60 eV higher in r²SCAN than in the RPA with G₀W₀'s edge, and 0.42 higher in HSE06 (20 and 14% of G₀W₀'s gap). DD-PBE0's and HISS's differed from the RPA's by 2 and 4% of it (root mean squares).", "lab_check": "No energy or level of this defect in an amorphous film was compared with a measurement, so those and their trends with composition are unchecked. We found no sound measured energy of a peroxide of In, Ga or Zn. In crystals, the enthalpies of making Li₂O₂, SrO₂ and BaO₂ from their metals' oxides and O₂ were compared with measured ones, at 298 K and with r²SCAN's harmonic modes. HSE06's were too high by 0.29 eV for each added O (a root mean square; 49% of their size), which misses our bar of 0.2 eV, DD-PBE0's by 49%, HISS's by 41% and r²SCAN's by 27%. HSE06's changes between metals were off by 17% of the measured changes, within our bar of 50%. HSE06's gap of amorphous InGaZnO₄ is 21% under measured ones, and DD-PBE0's and HISS's are 8 to 9% over.", "cell": {"atoms": "In36 Ga36 O108", "side_Å": 13.2, "film's_density_g/cm³": 6.02}, "site": "cell 3, site 175, an O that was chosen beside its cell's widest void", "cell's_gap_eV": {"r²SCAN": 1.75, "HSE06": 2.8, "DD-PBE0": 3.75, "HISS": 3.79, "HSE06, relaxed": 2.83}, "calculated_static_permittivity_in_the_correction": 12.9, "charges": [{"charge": "0", "starting_structures": "28", "it_is": "a triplet O₂ molecule", "bonds": ["O–O at 1.212 Å"], "its_anions": [{"atom": "O", "its_metals_(and_how_many_O_each_has)": "none", "Bader_charge_e": 0.0, "spin": 0.98}, {"atom": "O", "its_metals_(and_how_many_O_each_has)": "none", "Bader_charge_e": -0.12, "spin": 0.83}], "from_the_chosen_site_Å": 2.49, "film's_change": {"furthest_move": "O by 0.16 Å"}, "atoms_within_3.5_Å_xyz": "O 0.24 -0.53 -0.16; O -0.24 0.53 0.16; O 2.23 -0.16 1.31; O 2.35 0.12 -1.47; O -1.76 -0.88 -2.06; O -1.21 -2.52 0.57; Ga 1.41 1.22 2.19; O -0.74 1.83 -2.16; O -0.21 0.67 2.91; Ga -1.11 -2.46 -1.29; In -2.69 0.81 -1.11; O -2.95 0.01 0.83; In 1.31 1.55 -2.48; O -2.04 2.68 -0.07; Ga -2.72 -1.77 1.27; Ga 3.44 0.55 0.07", "its_own_atoms'_wavenumbers_cm⁻¹": [1533, 261, 214, 156, 134, 104], "formation_energy_eV": {"r²SCAN": 0.57, "HSE06": 0.98, "DD-PBE0": 0.96, "HISS": 0.87, "HSE06, relaxed": 0.97}, "to_add_for_a_free_energy_eV": {"against": "0.2 bar of O₂", "100 °C": 0.65, "250 °C": 0.88}}, {"charge": "−1", "starting_structures": "14, of which 1 shared their charge with a band, or had another spin on the molecule", "it_is": "a superoxide ion", "bonds": ["O–O at 1.315 Å"], "its_anions": [{"atom": "O", "its_metals_(and_how_many_O_each_has)": "In at 2.34 Å (6 O)", "Bader_charge_e": -0.3, "spin": 0.56}, {"atom": "O", "its_metals_(and_how_many_O_each_has)": "Ga at 2.09 Å (4 O)", "Bader_charge_e": -0.47, "spin": 0.38}], "from_the_chosen_site_Å": 2.78, "film's_change": {"furthest_move": "O by 0.45 Å"}, "its_own_atoms'_wavenumbers_cm⁻¹": [1200, 478, 307, 239, 222, 188], "highest_filled_Kohn–Sham_level,_where_it's_over_the_valence_edge_and_lies_at_the_defect,_from_the_conduction_edge_eV": {"r²SCAN": -0.63, "HSE06": -1.77, "DD-PBE0": -2.73, "HISS": -2.83, "HSE06, relaxed": -1.66}, "formation_energy_eV": {"r²SCAN": 0.36, "HSE06": 0.59, "DD-PBE0": 0.16, "HISS": 0.05, "HSE06, relaxed": 0.53}, "of_which_the_images'_correction_in_r²SCAN_eV": 0.1, "to_add_for_a_free_energy_eV": {"against": "0.2 bar of O₂", "100 °C": 0.72}}, {"charge": "−2", "starting_structures": "49", "it_is": "a peroxide ion", "bonds": ["O–O at 1.473 Å"], "its_anions": [{"atom": "O", "its_metals_(and_how_many_O_each_has)": "Ga at 1.87 Å (3 O)", "Bader_charge_e": -0.71}, {"atom": "O", "its_metals_(and_how_many_O_each_has)": "Ga at 1.96 Å (5 O), In at 2.43 Å (5 O)", "Bader_charge_e": -0.74}], "from_the_chosen_site_Å": 2.96, "film's_change": {"furthest_move": "O by 1.27 Å", "move_over_0.5_Å": "3 O", "bonds_broken": "2 In–O and 2 Ga–O", "bonds_made": "1 In–O and 2 Ga–O"}, "its_own_atoms'_wavenumbers_cm⁻¹": [908, 539, 461, 286, 238, 211], "highest_filled_Kohn–Sham_level,_where_it's_over_the_valence_edge_and_lies_at_the_defect,_from_the_conduction_edge_eV": {"r²SCAN": -0.35, "HSE06": -1.48, "DD-PBE0": -2.44, "HISS": -2.54, "HSE06, relaxed": -1.34}, "formation_energy_eV": {"r²SCAN": 0.62, "HSE06": 0.78, "DD-PBE0": -0.01, "HISS": -0.01, "HSE06, relaxed": 0.69}, "of_which_the_images'_correction_in_r²SCAN_eV": 0.38, "to_add_for_a_free_energy_eV": {"against": "0.2 bar of O₂", "100 °C": 0.76}}], "between_the_charges'_forms_in_r²SCAN_Å": {"0 and −1": 1.0, "0 and −2": 2.3, "−1 and −2": 1.4}, "levels_from_the_conduction_edge_eV": {"(0/−2)": {"r²SCAN": 0.02, "HSE06": -0.1, "DD-PBE0": -0.49, "HISS": -0.44, "HSE06, relaxed": -0.14}, "(0/−1)": {"r²SCAN": -0.2, "HSE06": -0.39, "DD-PBE0": -0.79, "HISS": -0.81, "HSE06, relaxed": -0.43}, "(−1/−2)": {"r²SCAN": 0.25, "HSE06": 0.2, "DD-PBE0": -0.18, "HISS": -0.06, "HSE06, relaxed": 0.16}}, "correlation_energy_U,_the_second_electron's_level_less_the_first's_eV": {"r²SCAN": 0.46, "HSE06": 0.59, "DD-PBE0": 0.61, "HISS": 0.75, "HSE06, relaxed": 0.59}, "stablest_of_these_charges_at_the_conduction_edge,_before_any_hop": {"r²SCAN": "−1", "HSE06": "−1", "DD-PBE0": "−2", "HISS": "−2", "HSE06, relaxed": "−1"}, "those_methods_agree_on_it": false, "note_on_the_runs": "A run of rough relaxations has up to four, with the time of all and the steps of the longest.", "run_times": ["rough r²SCAN relaxations of a search, in our DFT code, 8 runs (180 to 182 atoms): 62 to 3,775 s each on 8 vCPUs (AMD EPYC, Intel Xeon).", "rough r²SCAN relaxations of a search, in our DFT code, 31 runs (180 to 182 atoms): 65 to 1,573 s each on 4 vCPUs (AMD EPYC, Intel Xeon).", "relaxations with a learned potential, and not DFT, 2 runs (182 atoms): 7 to 9 s each on one shared H100.", "r²SCAN relaxation and single point, in our DFT code (182 atoms): 583 s on 16 vCPUs (AMD EPYC).", "single points in HSE06, DD-PBE0, HISS, with the search for lower states, in our DFT code, 3 runs (182 atoms): 98 to 248 s each on one H100.", "HSE06 relaxation and single point, in our DFT code, 3 runs (182 atoms): 26 to 80 s each on one H100.", "r²SCAN force constants by finite differences, in our DFT code, 4 runs (180 to 182 atoms): 582 to 1,044 s each on 8 vCPUs (AMD EPYC, Intel Xeon).", "r²SCAN relaxation and single point, in our DFT code, 2 runs (182 atoms): 245 to 1,037 s each on 8 vCPUs (AMD EPYC, Intel Xeon).", "the molecule O₂ in each method, in our DFT code (2 atoms): 256 s on 8 vCPUs (AMD EPYC).", "r²SCAN relaxation and single point, in our DFT code (180 atoms): 14 s on one H200.", "single points in HSE06, DD-PBE0, HISS, with the search for lower states, in our DFT code (180 atoms): 44 s on one H200.", "HSE06 relaxation and single point, in our DFT code (180 atoms): 23 s on one H200.", "single points in r²SCAN, HSE06, DD-PBE0, HISS, with the search for lower states, in our DFT code (180 atoms): 140 s on one H200.", "single points in HSE06, with the search for lower states, in our DFT code (180 atoms): 39 s on one H200."]}